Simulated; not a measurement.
{"formula": "Y2SiO5", "space_group": "C2/c", "property": "an insulator's onset of absorption, refractive index and limiting solar efficiency", "method": {"name": "an absorption spectrum, starting from the crystal as relaxed in r²SCAN", "program": "dft", "settings": {"gap": "G0W0", "wavelength": 589, "thickness": 500}, "run_in": "r²SCAN", "by_quantity": ["optical gap: r²SCAN with independent particles and G₀W₀'s gap, where absorption reaches 1 per μm", "band gap: G₀W₀ from r²SCAN", "birefringence: r²SCAN with independent particles and G₀W₀'s gap, at 589 nm; in size", "birefringence: r²SCAN with independent particles and G₀W₀'s gap, at long wavelengths; in size", "electronic permittivity: r²SCAN with independent particles and G₀W₀'s gap; a mean over directions", "refractive index: r²SCAN with independent particles and G₀W₀'s gap, at 589 nm; a mean over directions", "refractive index: r²SCAN with independent particles and G₀W₀'s gap, at long wavelengths; a mean over directions"], "in_general": "Direct transitions are summed as independent particles, usually on r²SCAN's bands, and all are moved by one shift, to the chosen method's least direct gap. Excitons, local fields, phonons and spin–orbit coupling are left out. Abbe numbers are typically a quarter too high, and absorption near the edge is often only half the measured. The DFT code gives the shifted dielectric function and the gap's transitions, from few k-points, since it interpolates by k·p theory. Our own scripts work out the absorption, indices, Kane energy and a film's limiting efficiency under NREL's ASTM G173 spectrum.", "caveats": ["A shift to G₀W₀'s gap, with no excitons to draw the absorption back down, tends to make the index and its dispersion too low, most where the gap is wide."]}, "notes": ["A shift to G₀W₀'s gap, with no excitons to draw the absorption back down, tends to make the index and its dispersion too low, most where the gap is wide. Our tests of the index and the Abbe number were with HSE06's gap."], "values": {"photon_energy_at_which_absorption_reaches_1_per_μm_in_eV": 7.47, "height_of_the_onset_of_absorption_above_the_band_gap_in_eV": 0.16, "Kane_energy_of_the_transition_across_the_least_direct_gap_in_eV": 0.76, "spread_of_the_onset_of_absorption_between_polarisations_in_eV": 0.45, "absorption_coefficient_at_589_nm_in_per_μm": 0, "limiting_solar_efficiency_of_a_film_500_nm_thick_in_%": 0, "refractive_index_at_589_nm": 1.75, "refractive_index_at_589_nm_if_that_lies_below_the_direct_gap": 1.75, "long-wave_refractive_index_by_independent_particles": 1.74, "electronic_permittivity_by_independent_particles": 3.02, "birefringence_at_589_nm": 0.023, "birefringence_at_589_nm_if_that_lies_below_the_direct_gap": 0.023, "long-wave_birefringence_by_independent_particles": 0.021, "Abbe_number": 67.2, "band_gap_by_G₀W₀_to_which_the_spectrum_is_moved_in_eV": 7.3}, "structure": {"cell": {"a": 14.434, "b": 6.736, "c": 10.424, "beta": 122.21}, "sites": [["Y", "8f", 0.0366, 0.2446, 0.4652], ["Y", "8f", 0.1415, 0.1237, 0.8351], ["Si", "8f", 0.1814, 0.4094, 0.3076], ["O", "8f", 0.0179, 0.0955, 0.8976], ["O", "8f", 0.0896, 0.4984, 0.1419], ["O", "8f", 0.1191, 0.2131, 0.3203], ["O", "8f", 0.2037, 0.1465, 0.6752], ["O", "8f", 0.2005, 0.4322, 0.9375]], "relaxed_in": "r²SCAN", "starting_structure": "a measured one from the Crystallography Open Database"}, "notes_on_the_results": {"notes": ["Optical spectrum by independent particles, in the DFT code with r²SCAN, without excitons, local fields, phonons or spin–orbit coupling. Every transition is moved up by 1.86 eV, which makes the least direct gap the same as in G₀W₀ from r²SCAN, 7.32 eV. That is also its band gap, to within 0.02 eV.", "The transition across r²SCAN's least direct gap, at Γ, is weak: its Kane energy 2|p|²/m is 0.76 eV, as a mean over polarisations. The first one at that point whose mean Kane energy is 1 eV or more lies 0.47 eV higher.", "Averaged over polarisations, absorption reaches 1 per μm (10⁴ cm⁻¹) at 7.47 eV, which is 0.16 eV above the band gap of 7.30 eV, and 10 per μm at 8.17 eV. At 589 nm (2.10 eV) there is none.", "Some polarisation reaches 1 per μm at 7.35 eV, and at 7.80 eV all of them do, a spread of 0.45 eV. The first polarisation lies at 3° from c and the last nearly perpendicular to the bc plane, 81° apart.", "Up to 14 eV, the mean ε₂ has peaks of 4.5 at 10.3 eV and 4.8 at 11.6 eV.", "With the ions held, the mean permittivity is 3.02 in the static limit, for a long-wave index of 1.74 and a birefringence of 0.021. At 589 nm the mean refractive index is 1.75 (1.75 along b, 1.75 nearly perpendicular to the bc plane and 1.77 at 3° from c), with a birefringence of 0.023. The mean index rises by 0.0112 from 656 to 486 nm, for an Abbe number of 67.2.", "So wide a gap takes little sunlight: a film 500 nm thick would have a limiting efficiency of 0.0%."]}, "run_times": {"this_calculation": ["G₀W₀@r²SCAN quasiparticle energies with their ground state, 3 runs (32 atoms): from 4.7 min (4 k-points, 1,160 bands, 105 eV screening cutoff) to 12 min (4 k-points, 2,176 bands, 165 eV screening cutoff) on 16 vCPUs (AMD EPYC), summing to 24 min.", "G₀W₀@r²SCAN quasiparticle energies with their ground state, 2 runs (32 atoms): 8.6 min (18 k-points, 1,086 bands, 100 eV screening cutoff) and 32 min (4 k-points, 4,194 bands, 260 eV screening cutoff) on 60 vCPUs (AMD EPYC).", "G₀W₀@r²SCAN quasiparticle energies with their ground state (32 atoms, 4 k-points, 1,086 bands, 100 eV screening cutoff): 10 min on 4 vCPUs (Intel Xeon).", "r²SCAN single point with band energies (32 atoms, 30 k-points, bands at 8 k-points): 8 s on 16 vCPUs (AMD EPYC).", "r²SCAN single point with independent-particle optics, 2 runs (32 atoms, 45 k-points): 13 s (1 k-point for the optics, 99 empty bands) and 4.5 min (133 empty bands) on 16 vCPUs (AMD EPYC).", "Together these used 49 vCPU-hours."]}}